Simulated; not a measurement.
{"formula": "MgHgS2", "space_group": "P3m1", "property": "surface energy and band edges", "of": {"face": "(1 0 -1 1)", "terminations": ["Mg, with S at 1.38 Å beneath it as cut", "Hg, with S at 0.60 Å beneath it as cut"]}, "method": {"name": "r²SCAN on a slab", "program": "dft"}, "notes": ["The cut breaks 6.4 Mg–S (2.46 to 2.47 Å) and 3.2 Hg–S (2.55 Å) bonds per nm², for the two new faces together.", "The slab's two sides differ, so its energy and stress are their means, and any pair of numbers is in the order of the terminations.", "The slab is bare and stoichiometric. A learned potential (PET-OMat) chose its cut.", "The values leave out spin–orbit coupling."], "caution": "Some of these results are doubtful; see the notes after them.", "structure": {"cell": {"a": 4.108, "c": 6.66}, "sites": [["Mg", "1a", 0, 0, 0], ["Hg", "1b", "1/3", "2/3", 0.4892], ["S", "1a", 0, 0, 0.6309], ["S", "1b", "1/3", "2/3", 0.105]], "relaxed_in": "r²SCAN", "starting_structure": "a calculated one from the Open Quantum Materials Database", "slab": {"atoms": 28, "thickness_A": 22.0, "surface_cell": {"a": 4.11, "b": 7.83, "gamma": 74.8}}}, "values": {"mean_surface_energy_J_per_m2": null, "ionisation_energy_eV": null, "electron_affinity_eV": null}, "ground_state": {"method": "r²SCAN", "program": "dft", "energy_above_hull_meV_per_atom": 40, "magnetic_order": "none"}, "notes_on_the_results": {"notes": ["As cut, the slab has an electric field inside, from a polar cut or from charge that passes between its sides, and it wasn't relaxed. Another termination of this face needn't have one. Such a field tilts a slab's levels, and makes its energy depend on its thickness. So its figures are unreliable, and none is given as a value.", "The remaining notes are on the crystal's structure and ground state.", "Another structure of this formula, one from Alexandria in space group Pna2_1, lies 5 meV per atom below the crystal.", "Without spin–orbit coupling, a narrow gap in r²SCAN of a compound of Sb, Te, Hg or Tl can be too wide as well as too narrow."], "on_the_method": {"known_error": "None applies, since it gives no value."}}, "run_times": {"this_property": ["The learned potential PET-OMat, first guess at the structure, which DFT may not use (4 atoms): 11 s on 4 vCPUs (AMD EPYC).", "The learned potential PET-OMat, screening and relaxations of candidate slabs, 4 runs (at most 128 atoms): from 42 s (1 face) to 2.1 min (12 faces) on 16 vCPUs, summing to 4.8 min.", "r²SCAN relaxation in a fixed cell, 6 runs (cell with vacuum): from 16 s (28 atoms, 9 k-points, 6 steps) to 84 s (40 atoms, 9 k-points, 8 steps) on 16 vCPUs, summing to 3.8 min.", "r²SCAN single point, 15 runs: from 11 s (4 atoms, 120 k-points) to 1.9 min (28 atoms, 15 k-points, cell with vacuum) on 4 vCPUs (Intel Xeon), summing to 10 min.", "r²SCAN single point, 15 runs: from 19 s (8 atoms, 1,029 k-points) to 4.2 min (56 atoms, 49 k-points, cell with vacuum) on 16 vCPUs, summing to 24 min.", "r²SCAN single point with band energies, 3 runs (cell with vacuum): from 13 s (24 atoms, 20 k-points, bands at 26 k-points) to 87 s (40 atoms, 12 k-points, bands at 20 k-points) on 16 vCPUs, summing to 2.3 min.", "r²SCAN single point with band energies, 2 runs (4 atoms, bands at 1 k-point): 6 s (100 k-points) and 9 s (196 k-points) on 4 vCPUs (Intel Xeon).", "HSE06 single point, 4 runs: from 14 s (16 atoms, 6 k-points, cell with vacuum) to 49 s (28 atoms, 4 k-points, cell with vacuum) on 16 vCPUs, summing to 1.8 min.", "Together these used 11 vCPU-hours.", "These runs were for 8 cuts of its faces together."]}}